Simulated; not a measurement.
{"formula": "InSe3", "space_group": "P1", "property": "refractive index and optical absorption", "method": {"name": "r²SCAN+rVV10 by independent particles, moved to HSE06's gap, without excitons, local fields, phonons or spin–orbit coupling", "program": "dft", "known_error": "In our tests on 54 crystals with direct gaps over 1.2 eV, it missed the refractive index measured below the gap by 3% on average, while Abbe numbers were about a quarter too high, and absorption near the edge was often only half the measured."}, "notes": ["Local fields would lower the index and the absorption most for light polarised perpendicular to its layers. In our tests on four layered semiconductors, that index less the one within the layers was 0.2 to 0.6 too high, so a large birefringence may be half the real one, and a small one many times too small or of the wrong sign.", "Coordinates of k are in the reciprocal axes of the conventional cell."], "caution": "Some of these results are doubtful; see the notes after them.", "structure": {"cell": {"a": 3.958, "b": 7.091, "c": 8.586, "alpha": 71.81, "beta": 88.46, "gamma": 80.68}, "sites": [["In", "1a", 0, 0, 0], ["In", "1a", 0.4626, 0.276, 0.6024], ["Se", "1a", 0.033, 0.3248, 0.2339], ["Se", "1a", 0.3261, 0.5425, 0.3147], ["Se", "1a", 0.4531, 0.0375, 0.2218], ["Se", "1a", 0.5684, 0.7863, 0.912], ["Se", "1a", 0.5727, 0.9018, 0.621], ["Se", "1a", 0.9267, 0.3548, 0.7749]], "relaxed_in": "r²SCAN+rVV10", "starting_structure": "a calculated one from the Alexandria database"}, "values": {"refractive_index_at_long_wavelengths": 3.0, "electronic_permittivity": 8.97, "refractive_index_at_589_nm": 3.37, "refractive_index_at_589_nm_by_polarisation": {"at 43° from a": 3.01, "at 38° from c": 3.25, "at 40° from b": 3.81}, "birefringence_at_long_wavelengths": 0.342, "birefringence_at_589_nm": 0.794, "abbe_number": null, "onset_of_direct_absorption_at_1_per_μm_eV": 1.0, "onset_above_band_gap_eV": 0.05, "onset_of_direct_absorption_at_10_per_μm_eV": 2.21, "direct_absorption_at_589_nm_per_μm": 7.0, "efficiency_of_an_ideal_solar_cell_0.5_μm_thick_by_direct_absorption_percent": 28.2}, "ground_state": {"method": "r²SCAN+rVV10", "program": "dft", "energy_above_hull_meV_per_atom": 84, "magnetic_order": "none"}, "notes_on_the_results": {"notes": ["Every transition is moved up by 0.48 eV, which makes the least direct gap 0.98 eV, as in HSE06. The band gap in HSE06 is 0.95 eV, and without phonons nothing is absorbed between the two.", "The transition across r²SCAN+rVV10's least direct gap, at a point near k = (0, 0.19, 0.4), is weak: its Kane energy 2|p|²/m is 0.12 eV, as a mean over polarisations. The first transition at that point whose mean Kane energy is 1 eV or more lies 1.25 eV higher.", "Some polarisation reaches 1 per μm at 0.98 eV, and at 1.43 eV all of them do, a spread of 0.45 eV. The first polarisation lies at 30° from a and the last at 25° from b, 78° apart.", "Up to 8 eV, the mean ε₂, smoothed, has peaks of 9.7 at 3.2 eV and 8.8 at 5.0 eV.", "Light of 589 nm lies above the direct gap, so the index there is the real part of a complex one, which we haven't tested and which can change fast with the wavelength. The mean index rises by 0.1666 from 656 to 486 nm, for an Abbe number of 14.3, which doesn't count, since the crystal absorbs at or near those wavelengths.", "Sunlight (AM1.5G) offers 50.8 mA/cm² above the band gap of 0.95 eV, of which a film 500 nm thick on a mirror, with no reflection at its front, absorbs 46.1. With only the radiative loss of a perfect absorber with that gap, a film's efficiency would be 28.2%.", "The onsets share the error of HSE06's gap. In our tests on 27 semiconductors to which it gave under 1 eV, HSE06 missed the measured gap by 0.2 eV on average.", "The remaining notes are on the crystal's structure and ground state.", "Another structure of this formula, one from Alexandria in space group P1 too but with its atoms arranged differently, lies 22 meV per atom below the crystal.", "In r²SCAN+rVV10, a gap as narrow as this crystal's is often half the real one, or less."]}, "run_times": {"this_property": ["HSE06 single point with band energies (8 atoms, 84 k-points, bands at 7 k-points): 67 s on 16 vCPUs (AMD EPYC).", "r²SCAN+rVV10 single point with independent-particle optics, 2 runs (8 atoms, 160 k-points): 27 s (1 k-point for the optics, 13 empty bands) and 5.0 min (41 empty bands) on 16 vCPUs (AMD EPYC).", "Together these used 1.7 vCPU-hours."]}}